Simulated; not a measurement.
{"formula": "MoCr2Ga", "space_group": "Ama2", "property": "magnetic ordering temperature, exchange couplings and magnons", "method": {"name": "r²SCAN linear response, with a classical Monte Carlo", "program": "The DFT code and UppASD 6.0.2"}, "notes": ["The spins are turned slightly, with all the electrons free to relax, and the energy is mapped on E = −Σ J e·e over pairs of unit vectors, so a positive J favours parallel spins.", "The response is on a k-mesh of 864 points, with 92 empty bands and a smearing of 0.1 eV.", "The model leaves out anisotropy, which can hold a collinear order against a small gain.", "The Curie–Weiss temperature is much rougher than an ordering temperature, and can have the wrong sign where couplings compete.", "A coupling's neighbours are the number of such pairs that an atom of its first site has, on average.", "An element's sites are numbered as they come in the structure.", "The remaining notes are on the crystal's structure and ground state.", "r²SCAN puts the magnetic metals Cr, Fe and Co too low in energy beside many of their compounds, so one that has been made can seem unstable, most of all where that element is among its competing phases.", "r²SCAN can give a metal moments that are too large, or that the real one lacks, and can choose the wrong order."], "caution": "Some of these results are doubtful; see the notes after them.", "structure": {"cell": {"a": 4.779, "b": 6.745, "c": 6.819}, "sites": [["Mo", "4b", 0.25, 0.1235, 0], ["Cr", "4a", 0, 0, 0.3713], ["Cr", "4b", 0.25, 0.3717, 0.2517], ["Ga", "4b", 0.25, 0.243, 0.6249]], "relaxed_in": "r²SCAN", "starting_structure": "a calculated one from the Open Quantum Materials Database"}, "values": {"neel_temperature_K": null, "mean_field_temperature_K": null, "curie_weiss_temperature_K": -1700, "model_keeps_the_order": false, "magnon_bandwidth_meV": null, "mean_spins_with_what_they_induce_μB": {"Cr1": 2.05, "Cr2": 1.27}, "chief_couplings": [{"pair": "Cr1–Cr1", "distance_Å": 2.39, "neighbours": 2, "spins": "opposed", "J_meV": -214.0}, {"pair": "Cr1–Cr2", "distance_Å": 2.89, "neighbours": 1, "spins": "opposed", "J_meV": -56.1}, {"pair": "Cr1–Cr2", "distance_Å": 2.89, "neighbours": 1, "spins": "parallel", "J_meV": -24.2}, {"pair": "Cr1–Cr2", "distance_Å": 2.98, "neighbours": 1, "spins": "opposed", "J_meV": -46.7}, {"pair": "Cr1–Cr2", "distance_Å": 2.98, "neighbours": 1, "spins": "parallel", "J_meV": -30.2}, {"pair": "Cr1–Cr2", "distance_Å": 5.61, "neighbours": 1, "spins": "parallel", "J_meV": -6.8}, {"pair": "Cr1–Cr2", "distance_Å": 5.61, "neighbours": 2, "spins": "opposed", "J_meV": -3.7}, {"pair": "Cr1–Cr2", "distance_Å": 5.61, "neighbours": 1, "spins": "parallel", "J_meV": 1.1}, {"pair": "Cr2–Cr2", "distance_Å": 2.95, "neighbours": 2, "spins": "opposed", "J_meV": -26.9}, {"pair": "Cr2–Cr2", "distance_Å": 4.8, "neighbours": 2, "spins": "parallel", "J_meV": 41.1}, {"pair": "Cr2–Cr2", "distance_Å": 4.8, "neighbours": 2, "spins": "parallel", "J_meV": 4.9}]}, "ground_state": {"method": "r²SCAN", "program": "dft", "energy_above_hull_meV_per_atom": 133, "magnetic_order": "antiferromagnetic"}, "notes_on_the_results": {"notes": ["In this calculation it is a metal. The moment on Mo (0.32 μB) counts as induced, and not as a spin.", "All of one atom's couplings add up to: Cr1 +515, Cr2 +220 meV. In such a sum each counts as positive where it favours this order. The model fades them out between 7 and 14 Å, and each sum is of the faded ones, though the chief couplings are given whole. Pairs that the crystal's symmetry relates have different couplings in this order, which no Heisenberg model on a rigid lattice would give. One cause may be that the order strains the cell, so that the pairs' lengths differ from those listed by up to 0.02 Å. The couplings are therefore averaged for all but the magnons, and then add up to: Cr1 +460, Cr2 +165 meV. In the model, parallel spins lie 333 meV per spin above this order, with the structure held.", "Cooled in UppASD, the model ends in another collinear order, 2.6 meV per spin below this order. That gain is 1.7% of the cooled state's energy. In that state the Cr1–Cr2 pairs at 2.89 Å that are opposed in this order have a mean cosine of 0.00, and the Cr1–Cr2 pairs at 2.89 Å that are parallel in this order have a mean cosine of 0.00.", "In a classical Monte Carlo (UppASD) the cooled state orders at 541 K, against 1820 K in mean field. Since that state isn't the collinear order that was calculated, neither of its temperatures is given as a value. Couplings from small turns may not hold so far from the calculated order, so they suggest only that turning some spins would lower it.", "The remaining notes are on the crystal's structure and ground state.", "In its magnetic order, a distortion strains the crystal by up to 0.5% and shifts atoms by up to 0.02 Å, which is averaged out in the structure that is given."]}, "run_times": {"this_property": ["r²SCAN single point (8 atoms, 128 k-points, spin-polarised, light settings): 19 s on 4 vCPUs (AMD EPYC).", "r²SCAN single point with exchange couplings (8 atoms, 864 k-points, spin-polarised): 79 min on 16 vCPUs (AMD EPYC).", "UppASD, classical Heisenberg Monte Carlo temperature scan with the model's ground state and spin waves (4 spins and 852 couplings per cell, supercells of some thousands of spins): 63 s on 16 vCPUs (AMD EPYC).", "Together these used 21 vCPU-hours."]}}